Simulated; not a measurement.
{"formula": "Mg3Cr2Si3O12", "space_group": "Ia-3d", "property": "relaxed structure and formation energy", "method": {"name": "r²SCAN+U (U = 1 eV on Cr)", "program": "dft", "known_error": "On oxides and halides with a U in our tests, it missed measured formation enthalpies by 0.03 eV per atom and volumes by 1% on average. Its competing phases and elements may have used one too. Put on one zero, their energies agreed within 0.13 meV per atom in nine of ten, but about one magnetic run in fifty ended in another state."}, "notes": ["A learned potential took the relaxation's first steps, and DFT finished it. No distortion of lower symmetry was looked for, except any that an order of spins or orbitals brings, so the crystal may be unstable against one.", "The hull is built from a list of measured and predicted phases of these elements, in the same method. Most of those were relaxed by a learned potential and then loosely by DFT, which in a few left the potential's cell as it was.", "The energies of the metals with a U, and of O₂, F₂ and Cl₂, each have a shift that is fitted to measured formation enthalpies.", "The formation energy is relative to hcp Mg, Cr's fitted energy, diamond Si and O₂'s fitted energy.", "Our list of phases has no other structure of this formula, so none was compared.", "In our tests on oxides, the gap in r²SCAN with a U missed measured ones by 0.5 eV on average, and was about as often too wide as too narrow.", "r²SCAN+U can choose the wrong magnetic order, or give one to a crystal that really has none."], "caution": "Some of these results are doubtful; see the notes after them.", "structure": {"cell": {"a": 11.609}, "sites": [["Mg", "24c", 0.125, 0, 0.25], ["Cr", "16a", 0, 0, 0], ["Si", "24d", 0.375, 0, 0.25], ["O", "96h", 0.0338, 0.0541, 0.657]], "relaxed_in": "r²SCAN+U (U = 1 eV on Cr)", "before_relaxation": {"source": "a calculated one from the Materials Project", "space_group": "Ia-3d", "cell": {"a": 11.76}, "sites": [["Mg", "24c", 0.125, 0, 0.25], ["Cr", "16a", 0, 0, 0], ["Si", "24d", 0.375, 0, 0.25], ["O", "96h", 0.0336, 0.0539, 0.6575]]}}, "values": {"formation_energy_eV_per_atom": -2.915, "energy_above_hull_meV_per_atom": 49, "band_gap_eV": 4.0, "gap_is_direct": true, "least_direct_gap_eV": 4.0, "density_g_per_cm3": 3.85, "volume_Å3_per_atom": 9.78, "magnetic_order": "antiferromagnetic", "kind_of_order_is_decided_in_this_method": false, "net_moment_μB_per_formula_unit": 0.0, "dimensions_of_bonding": 3, "is_polar": false, "nearest_neighbours_Å": {"Si–O": 1.64, "Cr–O": 1.97, "Mg–O": 2.23}, "neighbours": {"Mg": "8 O (4 at 2.23 and 4 at 2.34 Å)", "Cr": "6 O at 1.97 Å [CrO₆ octahedron]", "Si": "4 O at 1.64 Å [SiO₄ tetrahedron, angles 99 to 115°]", "O": "1 Si at 1.64 Å, 1 Cr at 1.97 Å (Si–O–Cr 128°) and 2 Mg at 2.23 and 2.34 Å"}, "shortest_distances_of_other_pairs_Å": {"Mg–Si": 2.9, "Mg–Cr": 3.24, "Cr–Si": 3.24, "Mg–Mg": 3.55, "Si–Si": 3.55}, "lowest_mixture_of_other_formulas": [{"formula": "MgSiO3", "space_group": "P2_1/c", "share_of_atoms": 0.5, "formation_energy_eV_per_atom": -3.158, "structure_is_from": "the Materials Project"}, {"formula": "MgCr2O4", "space_group": "Fd-3m", "share_of_atoms": 0.35, "formation_energy_eV_per_atom": -2.621, "structure_is_from": "the Materials Project"}, {"formula": "SiO2", "space_group": "P3_221", "share_of_atoms": 0.15, "formation_energy_eV_per_atom": -3.12, "structure_is_from": "the Materials Project"}], "energy_above_that_mixture_meV_per_atom": 49}, "measured": ["Measured: density 3.85 g/cm³ (knorringite (garnet)).", "Measured: volume 9.86 Å³/atom (diffraction)."], "notes_on_the_results": {"notes": ["Through its 8 O, Mg shares edges with 4 Mg, 4 Cr and 2 Si, and corners with 4 Si. Through its 6 O, Cr shares edges with 6 Mg, and corners with 6 Si. Through its 4 O, Si shares edges with 2 Mg, and corners with 4 Mg and 4 Cr.", "The relaxed crystal is itself among the listed phases, one from the Materials Project, and the Materials Project or the COD lists a sample in its space group.", "The magnetic order is undecided, since the lowest states are too close to rank with confidence.", "The gap depends on the order: in r²SCAN+U and on the same k-points, another state, with a net moment of 1.5 μB per formula unit, has a gap that is 0.15 eV narrower.", "Occupations of the d shells' natural orbitals, out of 1 for each spin, with U = 1 eV on Cr: Cr, majority 0.99 × 2, 0.98, 0.29 × 2 and minority 0.23 × 2, 0.09 × 2, 0.08.", "The band gap is direct, at H. The conduction bands are as low at Γ, to within 0.01 eV."]}, "run_times": {"relaxation_and_ground_state": ["The learned potential PET-OMat, first guess at the structure, which DFT may not use (80 atoms): 9 s on 4 vCPUs (AMD EPYC).", "r²SCAN+U single point, 20 runs (spin-polarised): from 14 s (80 atoms, 3×3×3 k-mesh, light settings) to 61 s (160 atoms, 2×2×2 k-mesh, light settings) on 16 vCPUs (AMD EPYC), summing to 10 min.", "r²SCAN+U relaxation (80 atoms, 3×3×3 k-mesh, spin-polarised, 5 steps): 34 s on 16 vCPUs (AMD EPYC).", "r²SCAN+U single point (80 atoms, 3×3×3 k-mesh, light settings): 14 s on 16 vCPUs (AMD EPYC).", "r²SCAN+U single point with band energies, 2 runs (80 atoms, 4×4×4 k-mesh, spin-polarised): 42 s (bands at 4 k-points) and 43 s (bands at 8 k-points) on 16 vCPUs (AMD EPYC).", "Together these used 3.3 vCPU-hours."]}}